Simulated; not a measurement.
{"formula": "CaAgSeF", "space_group": "P4/nmm", "property": "electric field gradients and quadrupole couplings", "method": {"name": "r²SCAN", "program": "dft", "known_error": "In our tests on 74 crystals, 83 quadrupole couplings of various elements lay typically 10% from the measured ones, and within 25% four times in five, though small ones can be far off."}, "notes": ["The gradients are for atoms at rest. Vzz is the tensor's principal value of largest size. A coupling is the size of eQVzz/h, for the isotope's tabulated quadrupole moment Q (Stone, IAEA, INDC(NDS)-0833, 2021).", "The remaining notes are on the crystal's structure and ground state.", "r²SCAN puts Cu's and Ag's filled d levels too high, so such a compound's gap is typically 0.6 to 1.1 eV too narrow, and can close."], "values": {"sites": {"Ag": {"Vzz_1e21_V_per_m2": -2.01, "asymmetry": 0.0}, "Ca": {"Vzz_1e21_V_per_m2": 1.54, "asymmetry": 0.0, "Vzz_axis": "along c", "isotope": "43Ca", "quadrupole_coupling_size_MHz": 1.52, "highest_NQR_line_MHz": 0.326}, "Se": {"Vzz_1e21_V_per_m2": 12.3, "asymmetry": 0.0}, "F": {"Vzz_1e21_V_per_m2": -0.24, "asymmetry": 0.0}}}, "structure": {"origin_choice": 2, "cell": {"a": 3.991, "c": 9.229}, "sites": [["Ag", "2a", 0.75, 0.25, 0], ["Ca", "2c", 0.25, 0.25, 0.3624], ["Se", "2c", 0.25, 0.25, 0.7899], ["F", "2b", 0.75, 0.25, 0.5]], "relaxed_in": "r²SCAN", "starting_structure": "a calculated one, made by putting other elements into a structure from the Materials Project or the Crystallography Open Database and relaxing it with the learned potential PET-OMat"}, "ground_state": {"method": "r²SCAN", "program": "dft", "energy_above_hull_meV_per_atom": 21, "magnetic_order": "none"}, "run_times": {"this_property": ["r²SCAN single point with electric field gradients (8 atoms, 256 k-points): 7 s on 4 vCPUs (AMD EPYC)."]}}